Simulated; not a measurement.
{"formula": "BaCu4SnP2", "space_group": "P4/mmm", "property": "Bader charges", "method": {"name": "r²SCAN, with Bader's analysis of the density", "program": "our DFT code", "known_error": "In our tests on over 100 crystals, our DFT code's and VASP's mean charges of an element differed by 0.01 e in the median, and by about 0.3 e at most, in perchlorates, where our DFT code's match a calculation with all the electrons."}, "notes": ["A Bader charge is not an oxidation state: in a salt it's usually smaller, and in an alloy it also counts how the atoms share the space.", "Our own script averages the atoms' charges, and gives any maximum of the density on a bond between two like atoms of a non-metal or metalloid to those atoms.", "Electrons between the atoms, as in an electride, count as an atom's unless the density has a maximum there.", "The values leave out spin–orbit coupling.", "The remaining notes are on the crystal's structure and ground state.", "r²SCAN puts grey tin, the reference for Sn, about 0.1 eV per atom too far below white tin, the metal (against the real difference in Mehl et al., arXiv:2010.07168). So a metal's formation energy can be about 0.1 eV too high for each Sn atom, as our fit to measured intermetallics also finds, with a wide scatter. That changes its energy above the hull only where elemental Sn is a competing phase."], "structure": {"cell": {"a": 4.027, "c": 9.356}, "sites": [["Ba", "1a", 0, 0, 0], ["Cu", "4i", 0, 0.5, 0.3124], ["Sn", "1b", 0, 0, 0.5], ["P", "2h", 0.5, 0.5, 0.2008]], "relaxed_in": "r²SCAN", "starting_structure": "a calculated one from the Alexandria database"}, "values": {"mean_charges_e": {"Ba": 1.36, "Cu": 0.09, "Sn": 0.19, "P": -0.94}, "mean_basin_volumes_Å3": {"Ba": 25.7, "Cu": 14.5, "Sn": 22.7, "P": 22.8}}, "ground_state": {"method": "r²SCAN", "program": "our DFT code", "energy_above_hull_meV_per_atom": 48, "magnetic_order": "none"}, "run_times": {"this_property": ["Our DFT code, r²SCAN single point with Bader charges (8 atoms, 576 k-points): 20 s on 4 vCPUs (AMD EPYC)."]}}